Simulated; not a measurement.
{"formula": "BaAu2O4", "space_group": "I4_1/a", "property": "electronic permittivity and Born charges", "method": {"name": "HSE06 perturbation theory, with the ions held, on the structure from r²SCAN", "program": "dft", "known_error": "In our tests of HSE06 on 19 crystals without moments, the electronic permittivity was typically 2% from the measured one, and at worst 35% too low."}, "notes": ["The indices and the reflectance, at normal incidence, hold well below the gap and above the vibrations, and the polarisability is by Clausius and Mossotti's relation. A single permittivity is a mean over directions, and the single index and the reflectance follow from the mean electronic permittivity. The principal indices are listed lowest first, and the birefringence is their spread.", "Tensors have x along a and y in the plane of a and b, and a Born tensor is that of the atom at its site's listed position, with a row for each direction of the field.", "The structure's stability wasn't tested in HSE06.", "The values leave out spin–orbit coupling.", "The remaining notes are on the crystal's structure and ground state.", "In our tests on compounds of Rh, Ir, Pd, Pt or Au with oxygen or a halogen, the gap in r²SCAN was typically 30 to 50% narrower than HSE06's, which may itself be too wide."], "values": {"electronic_permittivity": 5.28, "refractive_index": 2.3, "principal_refractive_indices": [2.187, 2.187, 2.505], "birefringence": 0.318, "reflectance_below_the_gap": 0.155, "electronic_polarisability_Å3_per_formula_unit": 15.1, "electronic_permittivity_tensor": [[4.78, 0, 0], [0, 4.78, 0], [0, 0, 6.28]], "born_charges_e": [{"site": "Ba", "mean": 2.86, "tensor": [[2.99, -0.04, 0], [0.04, 2.99, 0], [0, 0, 2.61]]}, {"site": "Au", "mean": 2.13, "tensor": [[2.87, 0.82, -0.34], [0.87, 0.57, 1.01], [0.51, 0.44, 2.96]]}, {"site": "O", "mean": -1.78, "tensor": [[-1.47, 0.37, 0.7], [0.33, -1.74, -0.62], [0.68, -0.71, -2.13]]}]}, "structure": {"origin_choice": 2, "cell": {"a": 6.473, "c": 10.268}, "sites": [["Ba", "4a", 0, 0.25, 0.125], ["Au", "8d", 0, 0, 0.5], ["O", "16f", 0.1488, 0.0153, 0.329]], "relaxed_in": "r²SCAN", "starting_structure": "a measured one from the Crystallography Open Database"}, "ground_state": {"method": "r²SCAN", "program": "dft", "energy_above_hull_meV_per_atom": 0, "magnetic_order": "none"}, "run_times": {"this_property": ["HSE06 single point (14 atoms, 3×3×3 k-mesh): 45 s on 16 vCPUs (Intel Xeon).", "HSE06 DFPT permittivity and Born charges with their ground state (14 atoms, 3×3×3 k-mesh, 4×4×4 k-mesh for the field's response in a reduced basis, 2×2×2 k-mesh for the exact exchange in that response): 15 min on 16 vCPUs (AMD EPYC).", "Together these used 4.2 vCPU-hours."]}}